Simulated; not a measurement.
{"formula": "SrCuIrO5", "space_group": "C2/c", "property": "Mössbauer parameters", "of": {"nucleus": "193Ir"}, "method": {"name": "r²SCAN", "program": "dft", "known_error": "These runs use the DFT code's usual PAW data, as the ground state did."}, "notes": ["The hyperfine field rests on the calculated magnetic order, leaves out its orbital and dipolar parts, which can be as large, and isn't given as a value. It has hardly been tested at this nucleus, and may be several times off.", "Spin–orbit coupling is left out, which can move the gradients at and beside Ir. In our tests it moved some heavy elements' by next to nothing, and Bi's in Bi₂Se₃ by over half.", "The gradients are those of the magnetic state, whose order, uneven filling of the orbitals or slight distortion can give a site a gradient or an asymmetry that the structure's symmetry forbids.", "The gradient at Ir depends on how its open d shell is filled, which spin–orbit coupling, left out here, can change. In our tests on four salts of Fe with nearly degenerate d orbitals, the splittings were mostly 1.6 to 3 times too large.", "The remaining notes are on the crystal's structure and ground state.", "The magnetic orders were compared without spin–orbit coupling, which is strong on Ir, and can change which is lowest.", "r²SCAN+U can choose the wrong magnetic order, or give one to a crystal that really has none."], "caution": "The crystal's structure or ground state is in some doubt; see the notes after the results.", "structure": {"cell": {"a": 6.268, "b": 9.451, "c": 7.223, "beta": 108.06}, "sites": [["Sr", "4e", 0, 0.339, 0.25], ["Cu", "4e", 0, 0.6825, 0.25], ["Ir", "4a", 0, 0, 0], ["O", "4e", 0, 0.0732, 0.25], ["O", "8f", 0.0848, 0.188, 0.5892], ["O", "8f", 0.1894, 0.4486, 0.9444]], "relaxed_in": "r²SCAN+U (U = 3 eV on Cu)", "starting_structure": "a calculated one from the Alexandria database"}, "values": {"sites": {"Ir": {"isomer_shift_mm_per_s": 0.61, "quadrupole_splitting_mm_per_s": 1.73, "Vzz_1e21_V_per_m2": 10.6, "asymmetry": 0.6, "Vzz_axis": "at 72° to its shortest bond (to O)", "contact_hyperfine_field_T": null}}}, "ground_state": {"method": "r²SCAN+U", "program": "dft", "energy_above_hull_meV_per_atom": 49, "magnetic_order": "antiferromagnetic"}, "notes_on_the_results": {"notes": ["The parameters are for atoms at rest. Velocities are for the γ ray of 73 keV. They are calculated without the U, on the structure and in the magnetic order that r²SCAN+U gave. The splitting has the sign of eQVzz, for the ground level's tabulated quadrupole moment Q of +751 mb (Stone, IAEA, INDC(NDS)-0833, 2021).", "At Ir the calculation gives a contact hyperfine field of size 64.1 T.", "By Löwdin's projections in the DFT code, Ir's d orbitals hold 6.58 electrons, and dxy + dx²−y² − (dxz + dyz)/2 − dz² is −0.02, with z along the axis of Vzz. These counts move charge from anions to cations, so they compare only between sites with like neighbours, and to about 0.03 electron. A positive imbalance makes Vzz more positive, but uneven p orbitals, which aren't counted, often outweigh it.", "The isomer shift is against Ir metal, from the density at the nucleus by a straight line that is fitted to the measured shifts of 7 sites. So few sites make the known error itself unsure, and five of them are complex ions, which we calculated in salts of our own choice.", "The remaining notes are on the crystal's structure and ground state.", "The electrons with a U may settle in several states, and this is the lowest that a search found in this cell.", "The crystal comes out as a metal with its U, which suits insulators: a U favours moments, and an order of charges or orbitals that would open a gap can be missed.", "Spin–orbit coupling takes the ground state's density of states at the Fermi level from 0.04 to 0.12 per eV per atom."]}, "run_times": {"this_property": ["r²SCAN single point with electric field gradients (32 atoms, 252 k-points, spin-polarised): 3.4 min on 16 vCPUs (Intel Xeon).", "r²SCAN single point with electric field gradients on a coarser k-mesh as a check (32 atoms, 144 k-points, spin-polarised): 87 s on 16 vCPUs (Intel Xeon).", "r²SCAN single point, 3 runs (32 atoms, spin-polarised): from 32 s (24 k-points) to 3.7 min (224 k-points) on 16 vCPUs (AMD EPYC), summing to 6.9 min.", "Together these used 3.1 vCPU-hours."]}}